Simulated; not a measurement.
{"series": "The residual resistivity of Al (fcc) with Mg on sites of Al", "what_changes": "their number", "about": "These values are gathered from the members' own records, and the series may have further members that aren't given here. A pair of members is compared in the methods that have both. The methods disagree on it if two put it in opposite orders, each by more than any stated margin, and it's otherwise too close to tell if one is within that margin. Signs are counted likewise. A percentage is null where the mean size is within the margin. Agreement between methods doesn't show that they're right.", "quantities": [{"quantity": "the residual resistivity, in µΩ·cm", "methods_and_checks": ["The Kubo–Greenwood formula on plane-wave DFT in VASP, with our own extrapolation from an added scattering rate η to none, in three random supercells of about 200 sites, with their atoms at rest after relaxations by a learned potential and then PBEsol. The cells' scatter leaves a value unsure by several per cent or more, in all the methods alike, so close members' order is unsure. We didn't calculate whether a crystal would hold so much disorder. We compared about 680 of our results with about 3 defects for each 100 sites, in PBEsol, with the dilute limit by another method and program, which they needn't match exactly. In hosts with ample carriers, about 530 defects with no spin gave a median of 0.99 times that limit, with four fifths between 0.78 and 1.22 times, and all between 0.3 and 2.5. Another 70 weak scatterers, whose limit is under 5 µΩ·cm, gave 0.8 to 2.3 times, and 34 that were run with spin 0.2 to 1.9. In semimetals and other hosts with few carriers, 46 gave 0.1 to 3.3 times. That leaves out the cases that we call unresolved and ten whose guests lay in another place, and no larger amount was compared. The functionals share these errors, so their spread is no bound on them. This method narrowly passed its lab check on crystals. r²SCAN (or PBEsol, for three with moments) was off by a factor of 1.32 on average, where our limit for passing is 1.35, against the measured residual resistivities of 21 crystals with 2 to 26% of vacancies or solutes. It gave 0.6 to 1.3 times the measured value, but 3.5 times for one nitride whose perfect crystal is unstable. It put in the right order all ten pairs that differ only in amount, and whose measured values differ by over 20%. None had interstitials or exchanged atoms, and none was of NiAl, TiN, Ru, Mo, Rh or Ir."], "members": [{"member": "5.8 for each 100 of all its sites", "r²SCAN": 2.4, "PBEsol": 2.4, "LDA": 2.4}, {"member": "12.0 for each 100 of all its sites", "r²SCAN": 4.2, "PBEsol": 4.4, "LDA": 4.4}, {"member": "25.0 for each 100 of all its sites", "r²SCAN": 9.3, "PBEsol": 8.8, "LDA": 8.8}], "agreement": {"margin": 2.0, "all methods": {"on_each_member's_sign": {"agree": 3, "disagree": 0}, "on_each_pair's_order": {"agree": 2, "disagree": 0, "too_close_to_tell": 1}}, "PBEsol against r²SCAN": {"on_each_member's_sign": {"agree": 3, "disagree": 0}, "on_each_pair's_order": {"agree": 2, "disagree": 0, "too_close_to_tell": 1}, "mean_difference": -0.1, "mean_absolute_difference_as_percent_of_the_mean_size": 4.4, "mean_absolute_difference_in_changes_between_members_as_percent_of_their_mean_size": 10.1}, "LDA against r²SCAN": {"on_each_member's_sign": {"agree": 3, "disagree": 0}, "on_each_pair's_order": {"agree": 2, "disagree": 0, "too_close_to_tell": 1}, "mean_difference": -0.1, "mean_absolute_difference_as_percent_of_the_mean_size": 4.4, "mean_absolute_difference_in_changes_between_members_as_percent_of_their_mean_size": 10.1}}}]}